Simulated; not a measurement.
{"formula": "Y2SiS5", "space_group": "P2_1/c", "property": "relaxed structure and formation energy", "method": {"name": "r²SCAN", "program": "dft", "known_error": "On compounds other than oxides and halides in our tests, it missed measured formation enthalpies by 0.06 eV per atom and volumes by 1.6% on average. Its competing phases and elements may have used any of our builds. Put on one zero, their energies agreed within 0.13 meV per atom in nine of ten, but about one magnetic run in fifty ended in another state."}, "notes": ["A learned potential took the relaxation's first steps, and DFT finished it. No distortion of lower symmetry was looked for, except any that an order of spins or orbitals brings, so the crystal may be unstable against one.", "The hull is built from a list of measured and predicted phases of these elements, in the same method. Most of those were relaxed by a learned potential and then loosely by DFT, which in a few left the potential's cell as it was.", "In our tests the cohesive energies of 22 transition metals missed by 0.4 eV per atom on average, and a compound carries its elements' errors in proportion.", "A label such as Y1 counts that element's sites, in the structure's order.", "The formation energy is relative to hcp Y (ferromagnetic in r²SCAN, unlike the real metal; the moments lower that metal by about 40 meV per Y atom), diamond Si and orthorhombic S₈.", "Our list of phases has no other structure of this formula, so none was compared.", "The gap in r²SCAN is typically 20 to 30% too narrow, by our tests."], "structure": {"cell": {"a": 7.377, "b": 12.224, "c": 7.635, "beta": 101.42}, "sites": [["Y", "4e", 0.1607, 0.1663, 0.1316], ["Y", "4e", 0.238, 0.5922, 0.042], ["Si", "4e", 0.3346, 0.6158, 0.594], ["S", "4e", 0.1317, 0.7061, 0.6985], ["S", "4e", 0.1342, 0.1204, 0.499], ["S", "4e", 0.1686, 0.5288, 0.3805], ["S", "4e", 0.4197, 0.008, 0.2831], ["S", "4e", 0.4652, 0.2292, 0.9498]], "relaxed_in": "r²SCAN", "before_relaxation": {"source": "a guess, made by putting other elements into another crystal's structure, and relaxing or resizing it with learned potentials", "space_group": "P2_1/c", "cell": {"a": 7.386, "b": 12.223, "c": 7.637, "beta": 101.34}, "sites": [["Y", "4e", 0.158, 0.167, 0.1345], ["Y", "4e", 0.2404, 0.5919, 0.0432], ["Si", "4e", 0.3345, 0.6164, 0.5948], ["S", "4e", 0.1324, 0.7066, 0.7012], ["S", "4e", 0.1328, 0.1208, 0.4982], ["S", "4e", 0.1689, 0.5297, 0.3807], ["S", "4e", 0.4186, 0.0083, 0.2826], ["S", "4e", 0.4622, 0.2285, 0.948]]}}, "values": {"formation_energy_eV_per_atom": -1.76, "energy_above_hull_meV_per_atom": 34, "cohesive_energy_eV_per_atom": 5.22, "band_gap_eV": 2.77, "gap_is_direct": false, "least_direct_gap_eV": 2.9, "density_g_per_cm3": 3.6, "volume_Å3_per_atom": 21.09, "magnetic_order": "none", "dimensions_of_bonding": 3, "is_polar": false, "nearest_neighbours_Å": {"Si–S": 2.1, "Y–S": 2.71}, "neighbours": {"Y1": "9 S at 2.79 to 3.23 Å", "Y2": "8 S at 2.71 to 3.08 Å", "Si": "4 S (2 at 2.10, 1 at 2.12 and 1 at 2.14 Å) [SiS₄ tetrahedron, angles 102 to 122°]", "S1": "1 Si at 2.14 Å and 4 Y at 2.91 to 3.14 Å", "S2": "4 Y at 2.71 to 2.90 Å", "S3 and S4": "1 Si at 2.10 to 2.12 Å and 3 Y at 2.80 to 3.07 Å", "S5": "1 Si at 2.10 Å and 3 Y (1 at 2.97, 1 at 3.08 and 1 at 3.23 Å)"}, "shortest_distances_of_other_pairs_Å": {"Y–Si": 3.64}, "lowest_mixture_of_other_formulas": [{"formula": "Y4Si3S12", "space_group": "P2_1/c", "share_of_atoms": 0.792, "formation_energy_eV_per_atom": -1.633, "structure_is_by_analogy": true}, {"formula": "Y2S3", "space_group": "Ia-3", "share_of_atoms": 0.208, "formation_energy_eV_per_atom": -2.408, "structure_is_by_analogy": true}], "energy_above_that_mixture_meV_per_atom": 34}, "notes_on_the_results": {"notes": ["Through its 9 S, Y1 shares faces with 4 Y, edges with 3 Y and 2 Si, and corners with 4 Y and 3 Si. Through its 8 S, Y2 shares faces with 2 Y, edges with 4 Y and 2 Si, and corners with 6 Y and 2 Si. Through its 4 S, Si shares edges with 4 Y, and corners with 5 Y.", "The Y₂S₃ in the mixture lies 9 meV per atom below a measured form, which is in space group P2_1/m (COD 4030479).", "The relaxed crystal is itself among the listed phases, one built by analogy with a form of Nd₂SiS₅.", "No moments survive from a start with parallel spins.", "The band gap is indirect, from Γ to the zone-boundary point k = (0.5, 0, 0). The least direct gap lies at a point near k = (0.37, 0, −0.31). Here k is in the reciprocal axes of the conventional cell."]}, "run_times": {"relaxation_and_ground_state": ["The learned potential PET-MAD, first guess at the structure, which DFT may not use (32 atoms): 18 s on 4 vCPUs (AMD EPYC).", "r²SCAN single point, 2 runs (32 atoms): 13 s (60 k-points) and 17 s (20 k-points, spin-polarised) on 16 vCPUs (AMD EPYC).", "r²SCAN relaxation (32 atoms, 20 k-points, 7 steps): 15 s on 16 vCPUs (AMD EPYC).", "r²SCAN single point with band energies, 2 runs (32 atoms, 20 k-points): 25 s (bands at 48 k-points) and 27 s (bands at 69 k-points) on 16 vCPUs (AMD EPYC).", "Together these used 27 vCPU-minutes."]}}